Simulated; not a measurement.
{"formula": "BaO", "space_group": "P6_3/mmc", "property": "Bader charges", "method": {"name": "r²SCAN, with Bader's analysis of the density", "program": "our DFT code", "known_error": "In our tests on over 100 crystals, our DFT code's and VASP's mean charges of an element differed by 0.01 e in the median, and by about 0.3 e at most, in perchlorates, where our DFT code's match a calculation with all the electrons."}, "notes": ["A Bader charge is not an oxidation state: in a salt it's usually smaller, and in an alloy it also counts how the atoms share the space.", "Our own script averages the atoms' charges, and gives any maximum of the density on a bond between two like atoms of a non-metal or metalloid to those atoms.", "The remaining notes are on the crystal's structure and ground state.", "A real form can lie above another if it is made at high pressure or temperature. DFT can also misrank two forms, as r²SCAN puts rutile above anatase, and hcp Co above bcc.", "The gap in r²SCAN is typically 20 to 30% too narrow, by our tests."], "structure": {"cell": {"a": 3.787, "c": 6.617}, "sites": [["Ba", "2c", "1/3", "2/3", 0.25], ["O", "2a", 0, 0, 0]], "relaxed_in": "r²SCAN", "starting_structure": "a calculated one from the Materials Project"}, "values": {"mean_charges_e": {"Ba": 1.46, "O": -1.46}, "mean_basin_volumes_Å3": {"Ba": 24.6, "O": 16.5}}, "ground_state": {"method": "r²SCAN", "program": "our DFT code", "energy_above_hull_meV_per_atom": 15, "magnetic_order": "none"}, "notes_on_the_results": {"notes": ["The remaining notes are on the crystal's structure and ground state.", "The crystal lies 15 meV per atom above another structure of this formula, a measured one (COD 9008599) in space group Fm-3m."]}, "run_times": {"this_property": ["Our DFT code, r²SCAN single point with Bader charges (4 atoms, 600 k-points): 5 s on 4 vCPUs (AMD EPYC)."]}}